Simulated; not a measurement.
{"material": "amorphous SiO₂/largely crystalline HfO₂ with an oxide layer of 75% Li and 25% Sr", "family": "dipole layers between amorphous silica and largely crystalline hafnia", "design": {"dopant": "Sr", "codopant": "Li", "share": 75}, "added_cations_1e14_per_cm2": {"Li": 5.44, "Sr": 1.81}, "method": "Learned potentials made this structure. NEP89 quenched the two films, and PET-MAD relaxed them, and then, with every mass set to 25 u, melted the middle of the stack at 5000 K, held it at 3200 K for 4.5 ps, cooled it to 1400 K in 9 ps and then to 100 K, and relaxed it. r²SCAN at 500 eV (PAW, Γ point, dipole correction) then relaxed it for up to 12 steps, towards 0.12 eV/Å. Atoms tagged 0 stayed where the potentials put them, and those tagged 2 moved as one body. The undoped stacks' and crystalline oxides' values were calculated beforehand in the DFT code, with the same PAW files. A threshold shift is the vacuum step of a blank, which is the same stack with a layer of HfO₂, less this stack's.", "check_against_measurements": "This method missed its check: for six elements, differences between mean shifts were 0.32 V off, where 0.25 was allowed and predicting no change gives 0.44. That supports a large change's direction, and not its size. The other quantities are unchecked. No measured shift was compared for Li. Measured with Sr alone, in other stacks: the most negative of five caps of unknown dose (Kirsch et al., Applied Physics Letters, 2008), whose shifts were 0.25 to 0.6 V in size (Sivasubramani et al., VLSI Symposium 2007).", "limits": "There is no silicon channel, gate metal or fixed charge, and the layer was put at the interface by hand. The potentials have no explicit long-range electrostatics. PET-MAD's energies favour large dipoles more than r²SCAN's do, so it probably exaggerates differences between layers. The slab's free faces can set its gap. The melt's height is fixed by an assumed volume for each oxide, which the added thickness mostly repeats.", "note": "This is one small glass. Its step scatters from glass to glass by 0.6 to 1.2 V, depending on the layer, so only the mean of many is a prediction. A state's shares are as the DFT code divides it among the atoms, and another division would give other shares.", "zero_of_the_shifts": "The blank only adds HfO₂ to HfO₂, which should shift nothing, yet its vacuum step lies 0.26 ± 0.05 V from that of the stack with no layer, for an unknown cause. So the zero of these shifts is unsure by about that much, and those from the blank were mostly more negative than the measured ones.", "threshold_shift_of_all_cells_V": {"mean": -1.035, "standard_error": 0.076, "cells": 128, "mean_from_the_stack_with_no_layer": -0.77}, "r2SCAN": {"vacuum_step_hafnia_less_silica_eV": -0.431, "slab_gap_eV": 4.333, "highest_filled_state_shares": {"O": 0.92, "Si": 0.03, "Hf": 0.02, "Li": 0.03, "Sr": 0.0}, "lowest_empty_state_shares": {"O": 0.39, "Si": 0.0, "Hf": 0.61, "Li": 0.0, "Sr": 0.0}, "threshold_shift_V": -1.191, "largest_force_left_eV_per_angstrom": 0.098, "dopants": {"Li": {"effective_coordination_number": 2.8, "oxygen_bond_angstrom": 1.947, "share_of_its_oxygens_on_Si": 0.64, "share_of_its_oxygens_on_Hf": 0.5}, "Sr": {"effective_coordination_number": 5.94, "oxygen_bond_angstrom": 2.549, "share_of_its_oxygens_on_Si": 0.36, "share_of_its_oxygens_on_Hf": 0.82}}, "Si_O_Si_bridges": 43, "oxygens_on_one_Si": 10, "O_O_bonds": 0}, "structure_from_the_learned_potentials": {"cell_angstrom": [10.5, 10.5, 28.0], "elements": "O Si O Si O O O Si Si Si Si O O O O O O O Si O O O O O O O O Si Si O O O Si Si Si Si O O O O O Si O Si Si O O Si O O O Si Si Si O O Si O O O O O O O O O O Si Si O O Si O O O O Hf O Hf O Hf O O O O O O O Hf O O O O Hf O Hf Hf Hf Hf Hf O O O O O O O O Hf Hf O O O O O O O O Hf Hf O O Hf O Hf O O Hf O Hf O Hf O O Hf O Hf O Hf Hf O Hf O O Li Sr O Li O Li O Sr Li Li O Li O", "tags": "1110001101110111100011001101110100101100111100011110000000010000010000011221121111111212211212212211222212111121112221121222222221121121221211221111111111111", "positions_angstrom": [[8.711, 4.739, 12.724], [3.125, 1.872, 12.076], [6.783, 2.264, 10.357], [8.991, 2.382, 6.431], [5.299, 9.043, 7.33], [9.316, 6.219, 5.345], [2.681, 0.92, 13.278], [9.832, 1.404, 11.186], [4.609, 7.704, 7.913], [1.28, 3.858, 11.193], [6.254, 2.243, 11.95], [1.69, 9.659, 9.443], [9.418, 9.768, 7.693], [1.889, 2.224, 15.384], [6.852, 5.678, 9.683], [5.284, 6.582, 11.751], [4.232, 5.159, 9.717], [3.86, 3.095, 8.219], [1.38, 1.75, 6.79], [6.755, 5.609, 5.338], [2.405, 3.321, 12.198], [4.828, 7.624, 9.491], [10.026, 8.776, 5.344], [5.055, 3.831, 6.079], [6.389, 3.727, 12.587], [8.934, 1.012, 9.863], [8.08, 2.36, 7.785], [5.398, 6.222, 10.23], [9.588, 5.702, 11.762], [9.423, 7.176, 12.286], [10.437, 7.407, 7.543], [6.75, 1.084, 12.952], [5.292, 5.45, 6.011], [2.692, 6.386, 6.362], [2.483, 0.529, 9.338], [8.342, 5.941, 8.971], [6.897, 5.676, 14.478], [9.396, 5.442, 10.086], [0.071, 2.704, 6.704], [8.96, 0.892, 5.727], [1.833, 4.173, 9.673], [1.661, 0.882, 14.545], [0.62, 5.13, 11.881], [0.895, 9.227, 10.802], [9.948, 10.167, 6.195], [8.339, 5.241, 7.53], [8.464, 3.611, 5.512], [7.564, 1.507, 9.147], [0.18, 0.053, 11.466], [1.738, 8.478, 11.894], [4.669, 1.99, 11.817], [4.161, 2.634, 6.697], [5.199, 0.071, 7.845], [8.218, 5.172, 5.911], [0.951, 0.298, 6.192], [2.693, 2.35, 6.025], [10.4, 7.28, 5.912], [2.547, 5.174, 7.455], [3.906, 0.121, 8.824], [10.146, 8.489, 10.038], [8.208, 7.57, 8.812], [5.4, 6.366, 7.378], [3.919, 6.022, 5.328], [6.625, 0.3, 8.553], [1.715, 1.569, 8.354], [2.528, 1.254, 10.727], [4.995, 1.237, 6.719], [9.597, 8.398, 8.543], [3.162, 4.442, 8.783], [3.12, 7.67, 7.256], [1.366, 6.71, 5.511], [7.447, 4.342, 13.657], [5.537, 4.367, 16.793], [1.865, 9.717, 22.668], [1.866, 6.219, 22.672], [3.169, 3.162, 18.032], [4.495, 4.529, 18.531], [1.864, 2.716, 22.668], [8.557, 0.917, 14.16], [10.261, 6.222, 18.886], [4.45, 1.121, 18.483], [2.371, 7.201, 14.803], [5.526, 2.767, 19.092], [3.234, 6.103, 18.47], [9.125, 1.922, 12.484], [4.27, 4.469, 20.658], [8.175, 9.799, 18.517], [9.52, 4.475, 20.657], [3.016, 7.968, 22.244], [5.184, 9.716, 18.908], [0.146, 0.903, 17.055], [9.524, 7.967, 20.659], [2.919, 8.511, 17.385], [3.012, 0.967, 22.241], [6.791, 0.97, 20.855], [3.686, 8.452, 15.277], [0.43, 9.717, 21.139], [5.681, 6.219, 21.143], [4.44, 7.772, 18.493], [9.293, 8.078, 18.421], [9.517, 0.974, 20.656], [1.545, 4.469, 20.854], [9.556, 9.721, 22.607], [9.554, 2.722, 22.608], [8.244, 9.563, 13.712], [9.558, 6.219, 22.614], [8.099, 1.034, 16.189], [0.12, 0.502, 14.27], [1.348, 9.761, 17.327], [9.511, 4.332, 18.461], [6.795, 4.47, 20.852], [2.219, 10.027, 15.354], [8.061, 4.694, 17.126], [5.131, 7.492, 16.514], [4.266, 0.968, 20.658], [7.117, 6.218, 22.671], [4.307, 9.72, 22.616], [2.571, 0.727, 18.013], [7.039, 2.727, 16.711], [8.262, 0.969, 22.24], [0.247, 9.684, 19.048], [4.307, 6.216, 22.612], [8.266, 7.968, 22.242], [1.55, 7.968, 20.852], [3.013, 4.466, 22.242], [7.114, 2.721, 22.669], [6.797, 7.967, 20.854], [5.677, 2.72, 21.142], [7.116, 9.718, 22.669], [9.277, 0.912, 18.529], [0.215, 2.703, 10.684], [5.678, 9.718, 21.143], [5.76, 6.236, 18.949], [7.91, 7.404, 17.233], [0.427, 2.719, 21.139], [0.057, 8.268, 16.822], [8.264, 4.469, 22.242], [1.541, 0.968, 20.852], [1.464, 2.504, 17.299], [0.429, 6.22, 21.142], [5.588, 1.284, 16.886], [6.703, 6.065, 16.474], [4.272, 7.974, 20.661], [4.304, 2.718, 22.611], [0.332, 3.178, 8.857], [0.252, 8.412, 13.927], [0.372, 4.172, 17.016], [6.218, 9.858, 13.447], [4.853, 8.618, 13.749], [5.843, 6.954, 13.378], [7.716, 3.157, 14.765], [1.506, 6.252, 16.866], [3.715, 7.895, 12.133], [8.38, 8.612, 12.113], [0.211, 2.647, 19.051], [6.929, 10.209, 17.12], [8.192, 2.582, 18.41]]}, "structure_after_r2SCAN": {"cell_angstrom": [10.5, 10.5, 28.0], "elements": "O Si O Si O O O Si Si Si Si O O O O O O O Si O O O O O O O O Si Si O O O Si Si Si Si O O O O O Si O Si Si O O Si O O O Si Si Si O O Si O O O O O O O O O O Si Si O O Si O O O O Hf O Hf O Hf O O O O O O O Hf O O O O Hf O Hf Hf Hf Hf Hf O O O O O O O O Hf Hf O O O O O O O O Hf Hf O O Hf O Hf O O Hf O Hf O Hf O O Hf O Hf O Hf Hf O Hf O O Li Sr O Li O Li O Sr Li Li O Li O", "tags": "1110001101110111100011001101110100101100111100011110000000010000010000011221121111111212211212212211222212111121112221121222222221121121221211221111111111111", "positions_angstrom": [[8.751, 4.571, 12.674], [3.15, 1.783, 12.043], [6.821, 2.233, 10.354], [8.991, 2.382, 6.431], [5.299, 9.043, 7.33], [9.316, 6.219, 5.345], [2.746, 0.738, 13.175], [9.855, 1.354, 11.141], [4.609, 7.704, 7.913], [1.309, 3.792, 11.204], [6.266, 2.138, 11.932], [1.69, 9.617, 9.393], [9.418, 9.768, 7.693], [2.021, 1.962, 15.299], [6.857, 5.673, 9.675], [5.28, 6.501, 11.748], [4.237, 5.168, 9.686], [3.86, 3.095, 8.219], [1.38, 1.75, 6.79], [6.755, 5.609, 5.338], [2.413, 3.225, 12.221], [4.853, 7.621, 9.49], [10.026, 8.776, 5.344], [5.055, 3.831, 6.079], [6.4, 3.603, 12.607], [8.966, 0.982, 9.812], [8.08, 2.36, 7.785], [5.403, 6.206, 10.219], [9.594, 5.585, 11.736], [9.393, 7.053, 12.256], [10.437, 7.407, 7.543], [6.758, 0.951, 12.896], [5.292, 5.45, 6.011], [2.692, 6.386, 6.362], [2.469, 0.499, 9.315], [8.342, 5.941, 8.971], [6.998, 5.501, 14.457], [9.4, 5.38, 10.055], [0.071, 2.704, 6.704], [8.96, 0.892, 5.727], [1.854, 4.15, 9.69], [1.732, 0.645, 14.44], [0.645, 5.071, 11.879], [0.918, 9.181, 10.772], [9.948, 10.167, 6.195], [8.339, 5.241, 7.53], [8.464, 3.611, 5.512], [7.583, 1.49, 9.135], [0.223, 0.022, 11.401], [1.746, 8.398, 11.851], [4.683, 1.919, 11.74], [4.161, 2.634, 6.697], [5.199, 0.071, 7.845], [8.218, 5.172, 5.911], [0.951, 0.298, 6.192], [2.693, 2.35, 6.025], [10.4, 7.28, 5.912], [2.547, 5.174, 7.455], [3.906, 0.121, 8.824], [10.148, 8.454, 10.036], [8.208, 7.57, 8.812], [5.4, 6.366, 7.378], [3.919, 6.022, 5.328], [6.625, 0.3, 8.553], [1.715, 1.569, 8.354], [2.505, 1.236, 10.691], [4.995, 1.237, 6.719], [9.597, 8.398, 8.543], [3.162, 4.442, 8.783], [3.12, 7.67, 7.256], [1.366, 6.71, 5.511], [7.514, 4.164, 13.642], [5.628, 4.081, 16.677], [2.035, 9.415, 22.543], [2.036, 5.917, 22.547], [3.301, 2.837, 17.973], [4.605, 4.229, 18.42], [2.033, 2.414, 22.544], [8.61, 0.743, 14.09], [10.421, 5.933, 18.758], [4.578, 0.831, 18.367], [2.497, 6.959, 14.655], [5.703, 2.477, 18.947], [3.358, 5.81, 18.344], [9.12, 1.819, 12.439], [4.44, 4.167, 20.534], [8.326, 9.508, 18.399], [9.69, 4.173, 20.532], [3.186, 7.666, 22.119], [5.319, 9.422, 18.784], [0.269, 0.621, 16.932], [9.693, 7.665, 20.534], [3.021, 8.228, 17.283], [3.182, 0.665, 22.116], [6.961, 0.668, 20.73], [3.776, 8.215, 15.198], [0.6, 9.415, 21.014], [5.851, 5.917, 21.018], [4.555, 7.489, 18.372], [9.451, 7.785, 18.304], [9.686, 0.672, 20.531], [1.715, 4.167, 20.729], [9.726, 9.419, 22.482], [9.724, 2.42, 22.483], [8.27, 9.408, 13.618], [9.728, 5.917, 22.489], [8.204, 0.801, 16.117], [0.179, 0.318, 14.163], [1.458, 9.482, 17.205], [9.655, 4.042, 18.352], [6.965, 4.168, 20.728], [2.268, 9.759, 15.21], [8.149, 4.426, 17.097], [5.246, 7.245, 16.408], [4.436, 0.666, 20.533], [7.287, 5.916, 22.546], [4.477, 9.418, 22.491], [2.709, 0.423, 17.866], [7.123, 2.47, 16.685], [8.432, 0.667, 22.115], [0.398, 9.383, 18.925], [4.477, 5.914, 22.487], [8.436, 7.666, 22.118], [1.72, 7.666, 20.728], [3.182, 4.164, 22.118], [7.284, 2.419, 22.545], [6.967, 7.665, 20.729], [5.847, 2.418, 21.017], [7.286, 9.416, 22.544], [9.407, 0.625, 18.413], [0.219, 2.679, 10.674], [5.848, 9.416, 21.018], [5.898, 5.943, 18.792], [8.041, 7.14, 17.146], [0.597, 2.417, 21.014], [0.175, 7.978, 16.676], [8.434, 4.167, 22.117], [1.711, 0.666, 20.727], [1.596, 2.212, 17.209], [0.599, 5.918, 21.018], [5.691, 0.978, 16.767], [6.794, 5.808, 16.465], [4.442, 7.672, 20.536], [4.474, 2.416, 22.486], [0.32, 3.203, 8.866], [0.272, 8.201, 13.913], [0.496, 3.878, 16.903], [6.27, 9.7, 13.354], [4.922, 8.464, 13.687], [5.929, 6.794, 13.367], [7.793, 2.967, 14.73], [1.634, 5.954, 16.707], [3.703, 7.716, 12.18], [8.413, 8.513, 11.996], [0.362, 2.346, 18.937], [7.042, 9.907, 16.995], [8.342, 2.299, 18.334]]}, "run_times": ["melt and quench of 2 cells with the learned potential PET-MAD, 64 runs (157 atoms): 3,216 to 5,076 s each on 4 vCPUs (AMD EPYC).", "r²SCAN relaxation, 128 runs (157 atoms): 80 to 782 s each on 16 vCPUs (AMD EPYC, Intel Xeon).", "HSE06 single point, 4 runs (157 atoms): 375 to 654 s each on 16 vCPUs (AMD EPYC)."]}